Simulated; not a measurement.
{"film": "amorphous In–Ga–Zn oxide (In:Ga:Zn = 1:3:2)", "defect": "two H in an oxygen vacancy", "method": "Plane-wave PAW DFT in VASP 6.6.1, with the potentials In_d, Ga_d_GW, Zn, O and H, at 450 eV, in a periodic amorphous cell of about 72 metal atoms, made self-consistent at the one k-point (¼, ¼, ¼). Each run begins with a rough one in PBEsol, which in a charged cell gives a BRMIX warning, as it starts from neutral atoms. Every run is a single point at a structure that r²SCAN relaxed in our DFT code, in a cell that a learned potential had quenched. A defect's structure is a minimum from a search about one site. It needn't be the lowest there, nor its charge the stable one. The cell has one defect for about 100 O, and a uniform background cancels any charge. Its O are matched to the perfect film's by the least movement, which also names any vacant site, and a distance from the defect is from the nearest of that site and its H. r²SCAN and LAK are meta-GGAs, and HSE06 is a screened hybrid. A shift is a core electron's binding energy, as XPS sees it, less its element's mean in the perfect cell. An initial-state shift has no hole, and is that of the depth of r²SCAN's 1s level, for the metals too. A shift with the hole comes from the cost in total energy of taking an electron from one atom's O 1s, In 3d, Ga 2p or Zn 2p shell and out of the cell, while the valence electrons relax, without spin, and the atoms and the other core electrons are held. That cost less the 1s level's depth is set against its mean over eight O, or two atoms of that metal, drawn at random from the perfect cell, and the difference is added to the initial-state shift. A defect's cell is aligned with the perfect one on the levels of the half of the atoms that lie furthest from the defect. The atoms described are any hydroxyl's O, the nearest metal to any H on metal and, where electrons are trapped, the nearby metal or pair of metals whose spheres gain most s electrons in r²SCAN. Beside an H, those must also match the metals that hold the electrons in our DFT code. If that leaves no O or no metal, the most changed one is added, which is that within 4 Å whose 1s level the defect moves most, up or down. In, Ga and Zn count as bonded to O within 2.65, 2.35 and 2.5 Å, and to H within 2.45, 2.2 and 2.25, and H to O within 1.3.", "film's_making": "The film is modelled by 8 cubic, periodic and stoichiometric cells of 168 atoms, with no surface and no hydrogen of their own. A learned potential cooled each from a melt, at 10 K/ps from 1,900 to 700 K, at no pressure. r²SCAN relaxed the cells to zero pressure, though a cube keeps a shear stress of about 1 GPa, and aged them: it put a vacancy (neutral, and +2) or a proton at each O, or a hydride beside each metal atom, relaxed, undid that and relaxed again, and kept any form that was over 0.04 eV lower with no O–O or metal–metal bond. A wider search can still find lower ones. A sputtered or ALD film isn't made so, and its structure may differ.", "known_errors": "An initial-state shift can have the wrong sign beside a defect: in our first 450 or so defects, r²SCAN's hole added 0.4 to 1.0 eV at a hydroxyl, and took 0.3 to 1.0 eV from a metal with trapped electrons, 0.2 ± 0.1 from a hydride's metal and 0.1 ± 0.2 from an O beside a vacancy. Beside a charged defect that was alone, with no free carriers, the shifts would be roughly 0.2 eV higher for each positive charge and lower for each negative one, which can be 100% of them, and that isn't added. The few drawn atoms leave the zero of the shifts with a hole unsure by about 0.04 eV, or 8% of a shift of 0.5 eV. In five defects' cells, a cutoff of 600 eV or four k-points moved r²SCAN's shifts by at most 0.01 eV, or 2% of their mean size. Between gases, such shifts were within about 5% of those of PySCF with all electrons, though each metal had only two or three gases. No larger cell was tried, and no second code has repeated a film.", "lab_check": "Against hydroxyls' measured O 1s shifts in eight crystalline hydroxides and oxyhydroxides, r²SCAN's were 14% (0.16 eV) off on average, mostly too small, which passes our bar of 25%. LAK's and HSE06's were 12% off. In amorphous InGaZnO₄, ZnGa₂O₄ and ZnAl₂O₄, seven separations of O 1s from a metal's line, less the same in that metal's own oxide, were 92% (0.23 eV) off in r²SCAN, which misses that bar, though the sources themselves scatter by 0.1 to 0.3 eV. The shifts of metal–metal bonds in GaSe and InSe had the right sign and were 33% too small, but are too few for a test. No shift at a vacancy or a hydride was checked.", "series": "XPS shifts: pairs of H in oxygen vacancies in amorphous In–Ga–Zn oxide (In:Ga:Zn = 1:3:2)", "cell": {"name": "cell 8, site 108", "atoms_with_no_defect": "In12 Ga36 Zn24 O96", "side_Å": 12.84, "film's_density_g/cm³": 5.48}, "charge": "+2", "hydrogen_is": "one H on metal and a hydroxyl", "metals_about_the_vacant_site_in_the_perfect_film": "GaZn3", "atoms_within_4_Å_of_the_defect_or_described_below,_by_their_numbers_in_this_cell,_xyz_in_Å": "the vacant site: 0.04 -0.30 -0.19; H 167: 0.00 0.00 0.00; H 168: 0.85 1.52 2.00; O 104: 1.06 0.66 2.40; Zn 71: -0.41 1.34 -1.06; Zn 60: -1.71 -0.49 0.30; O 128: 0.44 3.49 2.43; Ga 28: 1.84 -0.38 1.03; Ga 26: -0.59 2.56 3.66; Zn 69: 2.31 1.18 4.00; O 160: -1.93 -1.60 -1.33; O 131: 2.75 1.09 0.21; O 155: 2.35 -1.67 -0.39; O 121: 1.03 -1.95 1.72; O 149: -2.36 1.30 -0.44; O 117: 0.40 2.94 -0.34; O 125: -1.89 1.68 2.64; O 73: 0.68 1.88 4.81; Zn 59: -0.40 -2.45 -2.01; O 158: 3.49 2.29 2.76; Zn 49: 2.42 3.88 2.41; O 99: -0.36 0.64 -2.88; Ga 36: -0.26 4.21 0.87; Ga 17: 2.22 2.77 -0.51; O 151: -1.91 -1.19 2.18; Ga 34: 1.50 -3.25 0.41; O 72: 0.05 -3.77 -0.59; Ga 44: 4.33 1.27 1.44; O 78: 3.71 -0.56 1.89; Ga 19: -0.36 -2.08 2.88; O 154: 1.18 -2.21 -3.05; O 152: 2.94 4.17 0.47; Ga 46: -2.51 0.14 3.43; Zn 51: -2.87 2.43 1.13; O 75: 3.05 -0.54 4.61", "atoms": [{"line": "O 1s of atom 104", "is": "a hydroxyl's O", "neighbours_(and_how_many_O_each_metal_has)": "Ga at 1.88 Å (5 O), Zn at 2.10 Å (5 O); H at 0.971 Å", "from_the_defect_Å": 0.97, "in_the_perfect_film": "Ga at 1.91 Å (4 O), Ga at 1.94 Å (5 O), Zn at 2.01 Å (4 O)", "moved_from_there_Å": 0.53, "initial-state_shift_in_r²SCAN_eV": 0.1, "of_which_the_change_from_the_perfect_film_eV": 0.7, "shift_with_the_hole_eV": {"r²SCAN": 0.75, "LAK": 0.9, "HSE06": 0.76}}, {"line": "Zn 2p of atom 71", "is": "the nearest metal to an H on metal", "neighbours": "O at 1.94, 1.95 and 2.05 Å; H at 1.76 Å; nearest metal Zn at 2.62 Å", "from_the_defect_Å": 1.76, "in_the_perfect_film": "O at 1.92, 1.94, 1.99 and 2.06 Å; nearest metal Zn at 2.76 Å", "moved_from_there_Å": 0.09, "initial-state_shift_in_r²SCAN_eV": 0.67, "of_which_the_change_from_the_perfect_film_eV": 0.65, "shift_with_the_hole_eV": {"r²SCAN": 0.32, "LAK": 0.28, "HSE06": 0.31}}], "other_atoms_within_4_Å": {"columns": "the atom (and its neighbours), its distance from the defect in Å, its initial-state shift in r²SCAN, and the change in that from the perfect film, in eV", "rows": ["Zn 60 (3 O and 1 H, was 4 O) 1.80 0.99 0.33", "O 128 (Ga2Zn) 2.06 -0.06 0.10", "Ga 28 (5 O and 1 H, was 5 O) 2.15 0.21 0.42", "Ga 26 (4 O) 2.43 0.01 0.03", "Zn 69 (5 O, was 4 O) 2.50 -0.41 0.07", "O 160 (GaZn2, was GaZn3) 2.63 0.42 0.17", "O 131 (Ga3Zn) 2.65 0.25 -0.02", "O 155 (InGa2Zn) 2.69 0.02 0.34", "O 121 (Ga3) 2.72 0.22 0.57", "O 149 (GaZn3) 2.73 0.37 0.01", "O 117 (Ga2Zn) 2.78 0.28 0.06", "O 125 (Ga2Zn) 2.81 0.07 0.04", "O 73 (Ga2Zn) 2.83 -0.02 0.08", "Zn 59 (4 O) 2.85 0.59 0.62", "O 158 (InGaZn2) 2.85 -0.12 -0.07", "Zn 49 (4 O) 2.86 -0.06 0.04", "O 99 (InZn3) 2.87 0.09 0.21", "Ga 36 (4 O) 3.12 -0.03 0.12", "Ga 17 (4 O) 3.13 0.00 0.03", "O 151 (Ga2Zn2) 3.13 0.96 -0.02", "Ga 34 (5 O) 3.35 0.03 0.17", "O 72 (Ga2Zn) 3.50 0.29 0.08", "Ga 44 (5 O) 3.53 -0.16 0.11", "O 78 (InGa3, was InGa2) 3.54 0.48 0.47", "Ga 19 (4 O) 3.57 0.29 0.17", "O 154 (InGaZn2) 3.62 0.33 0.29", "O 152 (InGaZn2) 3.71 0.34 0.00", "Ga 46 (4 O) 3.90 -0.19 -0.10", "Zn 51 (4 O) 3.93 -0.17 -0.04", "O 75 (Ga2Zn) 3.98 0.31 0.08"]}, "initial-state_shifts_in_r²SCAN_of_the_cell's_94_O_other_than_a_hydroxyl's": {"mean_change_from_the_perfect_film_of_the_17_within_4_Å_eV": 0.14, "greatest_eV": {"here": 1.05, "at_the_same_sites_in_the_perfect_film": 1.01}, "number_over_+0.8_eV": {"here": 2, "at_the_same_sites_in_the_perfect_film": 2}}, "rough_addition_to_the_shifts_beside_the_defect_if_it_were_alone,_with_no_background_or_free_carriers,_as_a_point_charge_in_the_film's_calculated_static_permittivity_eV": 0.47, "mean_seconds_for_one_hole_on_16_vCPUs,_with_the_last_two_starting_from_r²SCAN's_orbitals": {"the start in PBEsol": 266, "r²SCAN": 462, "LAK": 430, "HSE06": 2882}, "run_times": ["r²SCAN ground state, with core levels and field gradients, in VASP, 2 runs (168 to 169 atoms): 758 to 898 s each on 16 vCPUs (Intel Xeon).", "single points with a core hole in r²SCAN, then LAK, then HSE06, in VASP, 2 runs (169 atoms): 4,007 to 4,073 s each on 16 vCPUs (AMD EPYC, Intel Xeon).", "LAK ground state, with core levels and field gradients, in VASP (169 atoms): 1,091 s on 16 vCPUs (AMD EPYC).", "HSE06 ground state, with core levels and field gradients, in VASP (169 atoms): 4,061 s on 16 vCPUs (AMD EPYC)."]}